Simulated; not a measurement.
{"formula": "RhAsS", "space_group": "P2_13", "property": "lattice thermal conductivity", "of": {"temperature_K": 600}, "method": {"name": "the phonons' Boltzmann equation with three-phonon, four-phonon and isotope scattering, and wave-like tunnelling between branches, on forces from r²SCAN", "program": "The DFT code, phono3py 4.13 and FourPhonon 1.3, with our own scripts for the force constants", "known_error": "In our test of r²SCAN near 300 K on 44 crystals that are bonded in three dimensions, it lay typically 13% above single crystals' measured values and 50% above polycrystals', and one in ten was off by a factor of 2."}, "notes": ["The conductivity is a mean over directions, for the perfect lattice as it is at 0 K, whether or not that survives to this temperature.", "The force constants were fitted to the forces in 90 randomly displaced supercells, with Born charges found by perturbation theory with r²SCAN.", "The strongest bonds set the cubic forces' share, which says little of a loosely held atom.", "The carriers' medians are weighted by the heat that each mode carries, and that of the free path needn't be the product of the other two. These medians follow whichever modes still carry the heat, so more scattering can raise them.", "Branches are counted from the lowest at each wavevector.", "The phonons' mesh has 729 wavevectors, and a listed mode's share of the heat is that of all its equivalent wavevectors together. The modes nearest Γ also stand for the longer waves that the mesh misses, so their shares, and those of the lowest frequencies, depend on the mesh.", "Tunnelling between branches is in the conductivity, and is left out of the shares of the heat and of the medians.", "The grains' walls are taken to scatter every phonon.", "The crystal is taken as perfectly ordered, and any mixing of its elements on one kind of site, as in a solid solution, would usually lower the conductivity, and greatly if their masses differ widely.", "Wavevectors q are in the reciprocal axes of the conventional cell.", "The remaining notes are on the crystal's structure and ground state.", "The gap in r²SCAN is typically 20 to 30% too narrow, by our tests."], "structure": {"cell": {"a": 5.808}, "sites": [["Rh", "4a", 0.2526, 0.2526, 0.2526], ["As", "4a", 0.6347, 0.6347, 0.6347], ["S", "4a", 0.8628, 0.8628, 0.8628]], "relaxed_in": "r²SCAN", "starting_structure": "a calculated one from the Materials Project"}, "values": {"conductivity_W_per_m_K": 13, "isotopically_pure_conductivity_W_per_m_K": 13, "conductivity_in_100_nm_grains_W_per_m_K": 8.1, "frequency_below_which_heat_is_carried_in_100_nm_grains_cm-1": {"50%": 99, "90%": 166}, "percent_of_heat_by_the_lowest_three_branches_in_100_nm_grains": 75, "lattice_thermal_diffusivity_mm2_per_s": 5.5, "isochoric_heat_capacity_MJ_per_m3_K": 2.46, "heat_carriers": {"median_free_path_nm": 63, "median_speed_km_per_s": 3.4, "median_lifetime_ps": 16, "percent_of_heat_capacity_that_carries_half_the_heat": 1.8}, "frequency_below_which_heat_is_carried_cm-1": {"50%": 89, "90%": 147}, "percent_of_heat_by_frequency_cm-1": {"0 to 40": 10, "40 to 60": 18, "60 to 80": 15, "80 to 100": 20, "100 to 120": 17, "120 to 140": 9, "140 to 160": 4, "160 to 180": 3, "over 180": 5}, "percent_of_heat_by_branch": {"1": 35, "2": 25, "3": 23, "4": 6, "5": 3, "6": 1, "7 to 36": 8}, "modes_that_carry_the_most_heat": [{"branch": 3, "at": "q = (1/9, 1/9, 0)", "equivalent_wavevectors": 12, "frequency_cm-1": 56, "speed_km_per_s": 6.0, "lifetime_ps": 25, "percent_of_heat": 3.7}, {"branch": 3, "at": "q = (1/9, 0, 0)", "equivalent_wavevectors": 6, "frequency_cm-1": 44, "speed_km_per_s": 6.7, "lifetime_ps": 34, "percent_of_heat": 3.6}, {"branch": 1, "at": "q = (1/9, 1/9, 0)", "equivalent_wavevectors": 12, "frequency_cm-1": 31, "speed_km_per_s": 3.4, "lifetime_ps": 55, "percent_of_heat": 2.7}, {"branch": 2, "at": "q = (1/9, 0, 0)", "equivalent_wavevectors": 6, "frequency_cm-1": 22, "speed_km_per_s": 3.4, "lifetime_ps": 96, "percent_of_heat": 2.7}, {"branch": 3, "at": "q = (2/9, 1/9, 1/9)", "equivalent_wavevectors": 24, "frequency_cm-1": 94, "speed_km_per_s": 5.3, "lifetime_ps": 15, "percent_of_heat": 2.6}, {"branch": 1, "at": "q = (1/9, 0, 0)", "equivalent_wavevectors": 6, "frequency_cm-1": 21, "speed_km_per_s": 3.4, "lifetime_ps": 92, "percent_of_heat": 2.6}, {"branch": 2, "at": "q = (1/9, 1/9, 0)", "equivalent_wavevectors": 12, "frequency_cm-1": 39, "speed_km_per_s": 4.2, "lifetime_ps": 28, "percent_of_heat": 2.1}, {"branch": 3, "at": "q = (1/9, 1/9, 1/9)", "equivalent_wavevectors": 8, "frequency_cm-1": 66, "speed_km_per_s": 5.8, "lifetime_ps": 23, "percent_of_heat": 1.8}], "heat_capacity_weighted_anharmonic_linewidth_percent_of_frequency": 0.64, "cubic_forces_at_classical_thermal_displacements_percent_of_harmonic": 16, "four_phonon_percent_of_heat_carrying_phonons_scattering": 4, "tunnelling_percent_of_conductivity": 1}, "ground_state": {"method": "r²SCAN", "program": "dft", "energy_above_hull_meV_per_atom": 7, "magnetic_order": "none"}, "notes_on_the_results": {"notes": ["The conductivity would be 5% higher without four-phonon scattering, and unchanged in the relaxation-time approximation.", "Our own correction for the longest sound waves, which phono3py's mesh samples poorly, gives 9% of the conductivity.", "By the fitted force constants, the lowest optical mode at Γ is 146 cm⁻¹, with 47% of its kinetic energy on Rh and 43% on As; and the lowest mode of the waves that double the cell, at X, is 94 cm⁻¹, moving the atoms mostly across the wavevector, with 48% of its kinetic energy on Rh, 39% on As and 13% on S. A mode can be low because its atoms are heavy, so these shares needn't show which atom is held most loosely.", "A separate calculation of its harmonic spectrum, by frozen waves, found no imaginary mode at its own wavevectors.", "The remaining notes are on the crystal's structure and ground state.", "The crystal lies 7 meV per atom above another structure of this formula, one built by analogy with a form of CoAsS, in space group Pca2_1."]}, "run_times": {"this_property": ["Drawing of randomly displaced supercells: 1 s on 4 vCPUs (Intel Xeon).", "r²SCAN single point, 68 runs: from 9 s (48 atoms, 2×2×2 k-mesh) to 29 s (60 atoms, 12 k-points) on 16 vCPUs (AMD EPYC), summing to 17 min.", "r²SCAN single point, 26 runs: from 23 s (36 atoms, 2×2×2 k-mesh) to 41 s (48 atoms, 6 k-points) on 4 vCPUs (AMD EPYC), summing to 13 min.", "r²SCAN DFPT permittivity and Born charges with their ground state (12 atoms, 5×5×5 k-mesh, further k-points of its own for the field's response): 14 s on 16 vCPUs (AMD EPYC).", "phono3py and FourPhonon, phonon Boltzmann transport with three-phonon scattering and randomly sampled four-phonon processes, after a fit of force constants to given forces (12 atoms, 729 three-phonon q-points): 1.8 min on 16 vCPUs (AMD EPYC).", "Together these used 6.0 vCPU-hours."]}}